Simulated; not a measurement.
{"formula": "V4O3F9", "space_group": "P1", "property": "electric field gradients and quadrupole couplings", "method": {"name": "r²SCAN+U (U = 1 eV on V)", "program": "dft", "known_error": "In our tests on 74 crystals, none a known magnet or with a U, 83 quadrupole couplings lay typically 10% from the measured ones, but small ones can be far off, and in four salts with nearly degenerate d orbitals Fe's Mössbauer splittings were mostly 1.6 to 3 times too large."}, "notes": ["The gradients are for atoms at rest. Vzz is the tensor's principal value of largest size. A coupling is the size of eQVzz/h, for the isotope's tabulated quadrupole moment Q (Stone, IAEA, INDC(NDS)-0833, 2021). A site's number counts its element's sites in the structure's order.", "The gradients are those of the magnetic state, whose order, uneven filling of the orbitals or slight distortion can give a site a gradient or an asymmetry that the structure's symmetry forbids. Where it makes a site's atoms differ, the largest is given. An NQR line leaves out the hyperfine field of that order, which would split it.", "The remaining notes are on the crystal's structure and ground state.", "In our tests on five chlorides and bromides, the gap in r²SCAN with a U was up to 1.5 eV too narrow. We have tested no fluoride, whose gap may be several eV too narrow.", "r²SCAN+U can choose the wrong magnetic order, or give one to a crystal that really has none."], "caution": "Some of these results are doubtful; see the notes after them.", "structure": {"cell": {"a": 5.133, "b": 5.284, "c": 17.05, "alpha": 83.16, "beta": 81.38, "gamma": 61.2}, "sites": [["V", "1a", 0, 0, 0], ["V", "1a", 0.0985, 0.1162, 0.6219], ["V", "1a", 0.2347, 0.2981, 0.2486], ["V", "1a", 0.3578, 0.4171, 0.8783], ["V", "1a", 0.4715, 0.5254, 0.5003], ["V", "1a", 0.5667, 0.6566, 0.1251], ["V", "1a", 0.7471, 0.7857, 0.7478], ["V", "1a", 0.8443, 0.9311, 0.3798], ["O", "1a", 0.1942, 0.8552, 0.5629], ["O", "1a", 0.2524, 0.8364, 0.084], ["O", "1a", 0.2576, 0.6934, 0.9338], ["O", "1a", 0.4224, 0.4714, 0.2107], ["O", "1a", 0.7502, 0.1956, 0.437], ["O", "1a", 0.9267, 0.9678, 0.7109], ["F", "1a", -0.0015, 0.449, 0.6877], ["F", "1a", 0.0144, 0.0659, 0.2877], ["F", "1a", 0.2102, 0.2149, 0.9613], ["F", "1a", 0.2443, 0.682, 0.4107], ["F", "1a", 0.2467, 0.3295, 0.5409], ["F", "1a", 0.4481, 0.0782, 0.816], ["F", "1a", 0.4568, 0.1038, 0.3388], ["F", "1a", 0.4773, 0.9395, 0.6654], ["F", "1a", 0.5097, 0.9498, 0.192], ["F", "1a", 0.5175, 0.56, 0.7861], ["F", "1a", 0.6995, 0.72, 0.4612], ["F", "1a", 0.7008, 0.3673, 0.5892], ["F", "1a", 0.7122, 0.3201, 0.0615], ["F", "1a", 0.7497, 0.1788, 0.9094], ["F", "1a", 0.7809, 0.7983, 0.0407], ["F", "1a", 0.9366, 0.5914, 0.3156], ["F", "1a", 0.9699, 0.5861, 0.8366], ["F", "1a", 0.971, 0.432, 0.1664]], "relaxed_in": "r²SCAN+U (U = 1 eV on V)", "starting_structure": "a calculated one from the Materials Project"}, "values": {"sites": {"V1": {"Vzz_1e21_V_per_m2": -9.36, "asymmetry": 0.19, "Vzz_axis": "along its bonds to F and O", "isotope": "51V", "quadrupole_coupling_size_MHz": 11.8, "highest_NQR_line_MHz": 2.51}, "V2": {"Vzz_1e21_V_per_m2": -1.35, "asymmetry": 0.97, "isotope": "51V", "quadrupole_coupling_size_MHz": 1.7, "highest_NQR_line_MHz": 0.328}, "V3": {"Vzz_1e21_V_per_m2": 2.21, "asymmetry": 0.46, "Vzz_axis": "towards a neighbouring O", "isotope": "51V", "quadrupole_coupling_size_MHz": 2.77, "highest_NQR_line_MHz": 0.581}, "V4": {"Vzz_1e21_V_per_m2": -2.13, "asymmetry": 0.84, "Vzz_axis": "at 87° to its shortest bond (to O)", "isotope": "51V", "quadrupole_coupling_size_MHz": 2.68, "highest_NQR_line_MHz": 0.532}, "V5": {"Vzz_1e21_V_per_m2": -12.5, "asymmetry": 0.07, "Vzz_axis": "towards a neighbouring O", "isotope": "51V", "quadrupole_coupling_size_MHz": 15.7, "highest_NQR_line_MHz": 3.37}, "V6": {"Vzz_1e21_V_per_m2": -1.23, "asymmetry": 0.54, "Vzz_axis": "at 70° to its shortest bond (to O)", "isotope": "51V", "quadrupole_coupling_size_MHz": 1.54, "highest_NQR_line_MHz": 0.32}, "V7": {"Vzz_1e21_V_per_m2": 2.55, "asymmetry": 0.48, "Vzz_axis": "towards a neighbouring O", "isotope": "51V", "quadrupole_coupling_size_MHz": 3.21, "highest_NQR_line_MHz": 0.672}, "V8": {"Vzz_1e21_V_per_m2": -0.83, "asymmetry": 0.53, "Vzz_axis": "at 80° to its shortest bond (to O)", "isotope": "51V", "quadrupole_coupling_size_MHz": 1.05, "highest_NQR_line_MHz": 0.218}, "O1": {"Vzz_1e21_V_per_m2": -0.64, "asymmetry": 0.04, "isotope": "17O", "quadrupole_coupling_size_MHz": 0.395, "highest_NQR_line_MHz": 0.118}, "O2": {"Vzz_1e21_V_per_m2": -0.41, "asymmetry": 0.55, "isotope": "17O", "quadrupole_coupling_size_MHz": 0.255, "highest_NQR_line_MHz": 0.073}, "O3": {"Vzz_1e21_V_per_m2": -0.75, "asymmetry": 0.56, "isotope": "17O", "quadrupole_coupling_size_MHz": 0.461, "highest_NQR_line_MHz": 0.131}, "O4": {"Vzz_1e21_V_per_m2": 1.12, "asymmetry": 0.98, "isotope": "17O", "quadrupole_coupling_size_MHz": 0.694, "highest_NQR_line_MHz": 0.184}, "O5": {"Vzz_1e21_V_per_m2": 0.46, "asymmetry": 0.83, "isotope": "17O", "quadrupole_coupling_size_MHz": 0.285, "highest_NQR_line_MHz": 0.077}, "O6": {"Vzz_1e21_V_per_m2": -1.28, "asymmetry": 0.95, "isotope": "17O", "quadrupole_coupling_size_MHz": 0.792, "highest_NQR_line_MHz": 0.211}, "F1": {"Vzz_1e21_V_per_m2": 11.0, "asymmetry": 0.14}, "F2": {"Vzz_1e21_V_per_m2": 10.5, "asymmetry": 0.24}, "F3": {"Vzz_1e21_V_per_m2": 11.5, "asymmetry": 0.23}, "F4": {"Vzz_1e21_V_per_m2": 10.7, "asymmetry": 0.11}, "F5": {"Vzz_1e21_V_per_m2": 11.6, "asymmetry": 0.38}, "F6": {"Vzz_1e21_V_per_m2": 10.6, "asymmetry": 0.27}, "F7": {"Vzz_1e21_V_per_m2": 11.9, "asymmetry": 0.25}, "F8": {"Vzz_1e21_V_per_m2": 12.8, "asymmetry": 0.09}, "F9": {"Vzz_1e21_V_per_m2": 12.1, "asymmetry": 0.23}, "F10": {"Vzz_1e21_V_per_m2": 10.5, "asymmetry": 0.27}, "F11": {"Vzz_1e21_V_per_m2": 11.7, "asymmetry": 0.38}, "F12": {"Vzz_1e21_V_per_m2": 10.9, "asymmetry": 0.11}, "F13": {"Vzz_1e21_V_per_m2": 11.5, "asymmetry": 0.22}, "F14": {"Vzz_1e21_V_per_m2": 11.5, "asymmetry": 0.2}, "F15": {"Vzz_1e21_V_per_m2": 11.3, "asymmetry": 0.22}, "F16": {"Vzz_1e21_V_per_m2": 10.5, "asymmetry": 0.24}, "F17": {"Vzz_1e21_V_per_m2": 11.9, "asymmetry": 0.25}, "F18": {"Vzz_1e21_V_per_m2": 10.9, "asymmetry": 0.08}}}, "ground_state": {"method": "r²SCAN+U", "program": "dft", "energy_above_hull_meV_per_atom": 2, "magnetic_order": "ferromagnetic", "kind_of_order_is_decided_in_this_method": false}, "notes_on_the_results": {"notes": ["By Löwdin's projections, V1's d orbitals hold 3.08 electrons, and dxy + dx²−y² − (dxz + dyz)/2 − dz² is −0.67, with z along the axis of Vzz; V5's d orbitals hold 3.08 electrons, and dxy + dx²−y² − (dxz + dyz)/2 − dz² is −0.77, with z along the axis of Vzz; V7's d orbitals hold 3.05 electrons, and dxy + dx²−y² − (dxz + dyz)/2 − dz² is +0.35, with z along the axis of Vzz. These counts move charge from anions to cations, so they compare only between sites with like neighbours, and to about 0.03 electron. A positive imbalance makes Vzz more positive, but uneven p orbitals, which aren't counted, often outweigh it.", "Where the asymmetry is near 1, Vzz's sign and axis say little.", "The remaining notes are on the crystal's structure and ground state.", "The magnetic order is undecided, since the lowest states are too close to rank with confidence.", "The electrons with a U may settle in several states, and this is the lowest that a search found in this cell."]}, "run_times": {"this_property": ["r²SCAN+U single point with electric field gradients (32 atoms, 112 k-points, spin-polarised): 1.9 min on 16 vCPUs (AMD EPYC).", "r²SCAN+U single point (32 atoms, 112 k-points, spin-polarised): 6.2 min on 16 vCPUs (Intel Xeon).", "Together these used 2.2 vCPU-hours."]}}